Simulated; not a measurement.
{"formula": "CuSeO4", "space_group": "P2_1/m", "property": "magnetic ground state among collinear orders", "method": {"name": "r²SCAN", "program": "dft", "known_error": "On insulators without a U in our tests, it told rightly whether a magnet has a net moment or is an antiferromagnet in 124 of 135, missed measured ordered moments by 0.4 μB on average, and gave an order to 9 of 22 that really have none. Its competing phases and elements may have used one too. Put on one zero, their energies agreed within 0.13 meV per atom in nine of ten, but about one magnetic run in fifty ended in another state."}, "notes": ["The moments are spins alone, and a site's is that within a sphere whose radius is about 0.4 of its atom's shortest bond.", "A label such as O3 counts that element's sites, in the structure's order.", "r²SCAN binds monovalent Cu in oxides too weakly against divalent Cu and the metal, by about 0.1 eV for each Cu atom in our test against measurement. So it makes Cu₂O unstable against CuO and Cu, though the real one is stable."], "caution": "Some of these results are doubtful; see the notes after them.", "values": {"magnetic_order": "antiferromagnetic", "kind_of_order_is_decided_in_this_method": true, "net_moment_μB_per_formula_unit": 0.0, "site_moments_μB": {"Cu": [0.69, -0.69], "O3": [0.04, -0.04]}, "list_of_orders_from_another_structure_or_filling": [{"order": "the ground state's order (spins opposed in all of the Cu–Cu pairs at 3.29 Å and half at 4.84 Å)", "energy_meV_per_magnetic_atom": -11.4}, {"order": "spins opposed in all of the Cu–Cu pairs at 3.29 Å and none at 4.84 Å", "energy_meV_per_magnetic_atom": -10.5}, {"order": "spins opposed in half of the Cu–Cu pairs at 3.29 Å and half at 4.84 Å", "energy_meV_per_magnetic_atom": -10.2}, {"order": "spins opposed in none of the Cu–Cu pairs at 3.29 Å and half at 4.84 Å", "energy_meV_per_magnetic_atom": -9.0}, {"order": "parallel spins", "energy_meV_per_magnetic_atom": 0}]}, "structure": {"cell": {"a": 4.706, "b": 6.535, "c": 5.088, "beta": 110.8}, "sites": [["Cu", "2a", 0, 0, 0], ["Se", "2e", 0.3611, 0.25, 0.6696], ["O", "2e", 0.2841, 0.25, 0.331], ["O", "2e", 0.7467, 0.25, 0.8303], ["O", "4f", 0.2374, 0.0383, 0.7662]], "relaxed_in": "r²SCAN", "starting_structure": "a calculated one from the Materials Project"}, "ground_state": {"method": "r²SCAN", "program": "dft", "energy_above_hull_meV_per_atom": 13}, "notes_on_the_results": {"notes": ["By their coarse meshes of k-points, the list's energies can be several meV off.", "The runs in the list of orders had another structure, spin state or filling of the orbitals than the ground state, so their energies don't measure the coupling of its spins.", "The crystal's relaxation began in space group Cmcm with 12 atoms in the primitive cell, and didn't keep that symmetry.", "The crystal lies 13 meV per atom above another structure of this formula, one from the Materials Project in space group Pnma.", "Spins are opposed in all of the Cu–Cu pairs at 3.27 Å and in none at 4.71 Å.", "This is the lowest state found from ten collinear starts. The list's distances and energies, per Cu, are from rougher runs with fewer k-points, on the structure to which parallel spins first relaxed. With the two compared states relaxed and with the full k-points, this state lies 14.6 meV per Cu below parallel spins. The list leaves out further states, from −7.2 up. In the list, the state at 0 is a metal.", "Parallel spins gain 29 meV per Cu by a distortion that changes the crystal's symmetry, to which an opposed order led, and the comparison allows for that.", "Without a U, the gap in r²SCAN of a compound with moments on an open d shell can be several times too narrow."]}}